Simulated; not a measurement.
{"formula": "Cs2LiAmCl6", "space_group": "Fm-3m", "property": "orbital make-up of the electronic states", "method": {"name": "r²SCAN+rVV10, with Löwdin's projections of the states", "program": "our DFT code", "known_error": "In our tests on 61 crystals, our DFT code and VASP agreed within 0.05 eV on a centre and 1 point on a share nine times in ten, but another choice of orbitals often changes a share by 10 to 60% of itself, and typically moves a centre by 0.1 eV, or by 0.3 for an early metal's d and 0.7 for a metal's p."}, "notes": ["Our DFT code projects the states on free atoms' orbitals, made orthogonal by Löwdin's method, and our own script averages over energy, so counts and shares are approximate.", "A shell's centre is the mean energy of the middle 80% of its filled states, over all its element's atoms, and its marks are the means around their 10% and 90% points. Its count includes its share of the bonds, so a formally empty shell has one too.", "Energies are from the valence-band top, and states are counted down to −12 eV, or −17 for Cs 5p, Am 6d and Cl 3p. A shell may have gaps between its marks, so its centre is a mean and needn't be a level. Weight in a distant band can pull a mark far out, and the centre too.", "In reality the 5f states of Am are much changed by spin–orbit coupling and by correlation, which are left out, so their figures are only a rough guide.", "The shares of the highest filled and the lowest empty state are means over any states that are degenerate with them. Those within 0.3 eV can differ, since a flatter band nearby can outweigh that state.", "The rest of the states lies in shells that aren't named, such as most elements' outer s, or in no orbital, as between the atoms. Most metals' empty p shells aren't projected on, so their neighbours' counts and shares take in part of that weight.", "The empty d shell of Cs isn't projected on, so the other atoms' shares take in part of that weight.", "The d shell of Am is wide enough to take in part of the neighbours' states, so its weight in the filled states can be too high.", "These states are calculated without spin–orbit coupling, which would split Cs 5p.", "The remaining notes are on the crystal's structure and ground state.", "Nearly all the compounds of Am from which the hull is built are copies of like elements' compounds, so a missing competing phase is likelier than usual.", "A partly filled 5f shell has several states in r²SCAN, and a calculation can end in one that is up to 0.1 eV per atom above the lowest, with another gap and another ranking of the magnetic orders. In our tests against measurement, r²SCAN bound trivalent americium too weakly, by about 0.8 eV for each Am atom, and tetravalent by 0.4. So it can make americium divalent where it really isn't.", "The ground state's moments on americium are the spins alone, without the orbital moments that spin–orbit coupling brings. In trivalent americium, the usual kind, the orbital moment cancels the spin, so americium may really have no moment.", "r²SCAN puts the filled 5f levels of americium too high and the empty ones too low, so the real gap may be much wider than r²SCAN's, as it was by 1.5 to 2 eV in our tests of three dioxides.", "With spin–orbit coupling a gap in r²SCAN+rVV10 is usually too narrow, so it needn't be nearer the real one than the gap without.", "r²SCAN+rVV10 can choose the wrong magnetic order, or give one to a crystal that really has none."], "caution": "The crystal's structure or ground state is in some doubt; see the notes after the results.", "values": {"filled_shells": {"Cs 5p": {"electrons_per_atom": 6.0, "centre_eV": -7.31, "lower_mark_eV": -7.4, "upper_mark_eV": -7.1}, "Am 6d": {"electrons_per_atom": 1.9, "centre_eV": null, "lower_mark_eV": null, "upper_mark_eV": -2.5}, "Am 5f": {"electrons_per_atom": 6.3, "centre_eV": -0.67, "lower_mark_eV": -2.3, "upper_mark_eV": -0.1}, "Cl 3p": {"electrons_per_atom": 5.5, "centre_eV": -2.58, "lower_mark_eV": -3.7, "upper_mark_eV": -1.8}}, "shares_within_0.3_eV_of_the_valence_band_top_percent": {"Am 5f": 82, "Cl 3p": 16, "the rest": 1}, "shares_within_0.3_eV_of_the_conduction_band_bottom_percent": {"Am 5f": 86, "Cl 3p": 12, "the rest": 2}, "shares_of_the_highest_filled_state_percent": {"Am 5f": 77, "Cl 3p": 22, "the rest": 1}, "shares_of_the_lowest_empty_state_percent": {"Am 5f": 91, "Cl 3p": 7, "the rest": 2}, "other_spins_edge_below_the_valence_band_top_eV": 1.52, "other_spins_edge_above_the_conduction_band_bottom_eV": 2.58, "top_and_bottom_have_opposite_spins": false}, "structure": {"cell": {"a": 10.495}, "sites": [["Cs", "8c", 0.25, 0.25, 0.25], ["Li", "4a", 0, 0, 0], ["Am", "4b", 0.5, 0.5, 0.5], ["Cl", "24e", 0.2435, 0, 0]], "relaxed_in": "r²SCAN+rVV10", "starting_structure": "a guess, made by putting other elements into another crystal's structure, with its cell estimated from like compounds, by learned potentials and a fit to DFT's volumes"}, "ground_state": {"method": "r²SCAN+rVV10", "program": "our DFT code", "energy_above_hull_meV_per_atom": 0, "magnetic_order": "ferromagnetic", "kind_of_order_is_decided_in_this_method": false}, "notes_on_the_results": {"notes": ["Part of Am 6d lies far down, among the s bands, which pull its lower mark down to −14.8 eV, and can pull its centre too, which comes out at −5.86 eV, so neither is given as a value.", "The highest energy at which Cs 5p holds most of the states is −7.19 eV, and the next band begins 2.60 eV above that.", "The remaining notes are on the crystal's structure and ground state.", "A distortion to a lower symmetry strains the crystal by up to 0.8% and shifts atoms by up to 0.02 Å, which is averaged out in the structure that is given."]}, "run_times": {"this_property": ["Our DFT code, r²SCAN+rVV10 single point with density of states (10 atoms, 5×5×5 k-mesh, 9×9×9 k-mesh for the density of states, spin-polarised): 28 s on 16 vCPUs (Intel Xeon)."]}}